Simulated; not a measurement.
{"formula": "Pd6GeSb", "space_group": "P4/mmm", "property": "optical response and colour of a metal", "method": {"name": "r²SCAN", "program": "dft", "known_error": "In our tests on 21 metals, its reflectance near 633 nm missed the measured one by 4 percentage points in the median, but by 19 to 28 in copper, TiN and AuAl₂, and in an earlier test by 38 in VN."}, "notes": ["The spectrum is that of independent particles, without local fields or spin–orbit coupling. The free electrons' damping isn't calculated, but taken as 0.1 eV. The transitions between bands are smeared by 0.1 eV, and their lifetimes, which would smooth peaks and dips, are left out.", "A reflectance is a flat surface's at normal incidence, and the colour is that of its mirror reflection in daylight. They and ε are means over polarisations. The film is free-standing and has that mean ε, and the sunlight is AM1.5G. The sphere is far smaller than the wavelength, and a value for a range is a mean over photon energy.", "The lowest plasmon is taken as the first energy at which ε₁ rises through zero with an ε₂ under 2, or under 5 if that zero is sharp. The strongest peak of energy loss can lie far higher. Over 8 eV ε₁ often grazes zero, so the plasmon can be many eV wide, and another zero could have counted. Its energy hasn't been tested against measurement."], "values": {"unscreened_plasma_energy_of_free_electrons_eV": 3.7, "least_unscreened_plasma_energy_over_polarisations_eV": 3.53, "polarisation_of_plasmon_and_onset": "none, as they are those of the mean ε", "lowest_plasmon_eV": 14.38, "interband_onset_eV": null, "reflectance_percent": {"450 nm": 64, "550 nm": 68, "633 nm": 67, "650 nm": 66}, "permittivity_at_633_nm": {"ε1": -5.7, "ε2": 42}, "interband_ε2": {"0.5 eV": 39, "0.75 eV": 17, "1 eV": 22, "1.25 eV": 29, "1.5 eV": 51, "2 eV": 40, "3 eV": 13, "5 eV": 7.8}, "plasmonic_quality_−ε1/ε2_at_633_nm": 0.13, "colour_CIELAB": {"L*": 85, "a*": 0, "b*": 2, "C*": 2}, "sunlight_absorbed_by_an_opaque_piece_percent": 38, "daylight_through_a_10_nm_film_percent": 13, "width_of_hyperbolic_range_eV": 0.0, "absorption_of_a_small_sphere_in_water_um2_per_um3": {"400 to 700 nm": 12, "700 to 1350 nm": 2.6}, "mean_interband_ε2_from_800_to_2500_nm": 29}, "structure": {"cell": {"a": 3.972, "c": 7.873}, "sites": [["Pd", "1a", 0, 0, 0], ["Pd", "1b", 0, 0, 0.5], ["Pd", "4i", 0, 0.5, 0.2413], ["Ge", "1c", 0.5, 0.5, 0], ["Sb", "1d", 0.5, 0.5, 0.5]], "relaxed_in": "r²SCAN", "starting_structure": "a calculated one from the Alexandria database"}, "ground_state": {"method": "r²SCAN", "program": "dft", "energy_above_hull_meV_per_atom": 83, "magnetic_order": "none"}, "notes_on_the_results": {"notes": ["The free electrons' plasma energy is 3.70 eV (3.8 across c and 3.5 along c). The mean ε₁ first rises through zero at 0.74 eV, but with an ε₂ of 21 that is too damped to count as a plasmon. The lowest zero that is sharp, or has little loss, is the plasmon at 14.38 eV.", "Up to 8 eV, the mean ε₂ of the transitions between bands has a local peak of 50 at 1.6 eV. It is already over 1 at 0.3 eV, the lowest energy that is looked at, so no onset is given. A clear window, in which it stays under 1 just above the plasmon, is looked for only where the plasmon lies under 5 eV.", "The absorption of a small sphere of it in water has no strong, clear peak between 0.5 and 5 eV, but rises to 59 μm² per μm³ by 5 eV. The sphere's plasmon needs ε₁ near −3.5 and a small ε₂.", "From 4.89 eV to 4.97 eV, ε₁ is negative for one polarisation and positive for another, and that is the widest of several such stretches. But to count as hyperbolic it has to be larger in size than ε₂ in both, and no such range is 0.05 eV wide. Within that stretch it comes nearest at 4.94 eV, where ε is −0.24 + 7.7i across c and 0.24 + 7.8i along c."]}, "run_times": {"this_property": ["r²SCAN single point with independent-particle optics (8 atoms, 486 k-points, 140 bands, k·p interpolation between the k-points): 99 s on 4 vCPUs (AMD EPYC)."]}}